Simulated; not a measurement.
{"formula": "SrRhZnGe2", "space_group": "I-4m2", "property": "optical response and colour of a metal", "method": {"name": "r²SCAN", "program": "dft", "known_error": "In our tests on 21 metals, its reflectance near 633 nm missed the measured one by 4 percentage points in the median, but by 19 to 28 in copper, TiN and AuAl₂, and in an earlier test by 38 in VN."}, "notes": ["The spectrum is that of independent particles, without local fields or spin–orbit coupling. The free electrons' damping isn't calculated, but taken as 0.1 eV. The transitions between bands are smeared by 0.1 eV, and their lifetimes, which would smooth peaks and dips, are left out.", "A reflectance is a flat surface's at normal incidence, and the colour is that of its mirror reflection in daylight. They and ε are means over polarisations. The film is free-standing and has that mean ε, and the sunlight is AM1.5G. The sphere is far smaller than the wavelength, and a value for a range is a mean over photon energy. The dip is the lowest clear local minimum from 390 to 750 nm, and its place is only rough.", "The lowest plasmon is taken as the first energy at which ε₁ rises through zero with an ε₂ under 2, or under 5 if that zero is sharp. The strongest peak of energy loss can lie far higher. Over 8 eV ε₁ often grazes zero, so the plasmon can be many eV wide, and another zero could have counted. Its energy hasn't been tested against measurement."], "values": {"unscreened_plasma_energy_of_free_electrons_eV": 4.78, "polarisation_of_plasmon_and_onset": "none, as they are those of the mean ε", "lowest_plasmon_eV": 14.38, "interband_onset_eV": null, "reflectance_percent": {"450 nm": 47, "550 nm": 39, "633 nm": 32, "650 nm": 31}, "permittivity_at_633_nm": {"ε1": 4.5, "ε2": 8.2}, "dip_in_reflectance": {"wavelength_nm": 660, "reflectance_percent": 30}, "interband_ε2": {"0.5 eV": 55, "0.75 eV": 31, "1 eV": 18, "1.25 eV": 11, "1.5 eV": 10, "2 eV": 8.5, "3 eV": 12, "5 eV": 7.6}, "colour_CIELAB": {"L*": 69, "a*": -5, "b*": -9, "C*": 10}, "sunlight_absorbed_by_an_opaque_piece_percent": 45, "daylight_through_a_10_nm_film_percent": 36, "width_of_hyperbolic_range_eV": 0.0, "absorption_of_a_small_sphere_in_water_um2_per_um3": {"400 to 700 nm": 17, "700 to 1350 nm": 11}, "mean_interband_ε2_from_800_to_2500_nm": 22}, "structure": {"cell": {"a": 4.237, "c": 10.804}, "sites": [["Sr", "2a", 0, 0, 0], ["Rh", "2c", 0, 0.5, 0.25], ["Zn", "2d", 0, 0.5, 0.75], ["Ge", "4e", 0, 0, 0.3748]], "relaxed_in": "r²SCAN", "starting_structure": "a calculated one from the Alexandria database"}, "ground_state": {"method": "r²SCAN", "program": "dft", "energy_above_hull_meV_per_atom": 87, "magnetic_order": "none"}, "notes_on_the_results": {"notes": ["The free electrons' plasma energy is 4.78 eV (4.8 across c and 4.7 along c). The mean ε₁ first rises through zero at 1.78 eV, but with an ε₂ of 6.1 that is too damped to count as a plasmon. The lowest zero that is sharp, or has little loss, is the plasmon at 14.38 eV.", "Up to 8 eV, the mean ε₂ of the transitions between bands has a local peak of 16 at 2.5 eV. It is already over 1 at 0.3 eV, the lowest energy that is looked at, so no onset is given. A clear window, in which it stays under 1 just above the plasmon, is looked for only where the plasmon lies under 5 eV.", "At 633 nm, depending on the polarisation, it reflects 29% across c and 38% along c, a contrast of 9 points.", "Between 0.5 and 5 eV, a small sphere of it in water absorbs with its most prominent peak at 1.74 eV, where its cross-section for each volume is 26 μm² per μm³ and ε is −2.8 + 6.0i for the polarisation that absorbs most. By 5 eV that cross-section has risen further, to 56. The sphere's plasmon needs ε₁ near −3.5 and a small ε₂.", "From 4.62 eV to 5.77 eV, ε₁ is negative for one polarisation and positive for another, and that is the widest of several such stretches. But to count as hyperbolic it has to be larger in size than ε₂ in both, and no such range is 0.05 eV wide. Within that stretch it comes nearest at 5.48 eV, where ε is 0.87 + 6.7i across c and −1.9 + 7.9i along c."]}, "run_times": {"this_property": ["r²SCAN single point with independent-particle optics (5 atoms, 600 k-points, 74 bands, k·p interpolation between the k-points): 34 s on 4 vCPUs (AMD EPYC)."]}}